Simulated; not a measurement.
{"material": "amorphous SiO₂/largely crystalline HfO₂ with an oxide layer of 75% Ac and 25% Ce", "family": "dipole layers between amorphous silica and largely crystalline hafnia", "design": {"dopant": "Ac", "codopant": "Ce", "share": 25}, "added_cations_1e14_per_cm2": {"Ac": 5.44, "Ce": 1.81}, "method": "Learned potentials made this structure. NEP89 quenched the two films, and PET-MAD relaxed them, and then, with every mass set to 25 u, melted the middle of the stack at 5000 K, held it at 3200 K for 4.5 ps, cooled it to 1400 K in 9 ps and then to 100 K, and relaxed it. r²SCAN at 500 eV (PAW, Γ point, dipole correction) then relaxed it for up to 12 steps, towards 0.12 eV/Å. Atoms tagged 0 stayed where the potentials put them, and those tagged 2 moved as one body. The undoped stacks' and crystalline oxides' values were calculated beforehand in the DFT code, with the same PAW files. A threshold shift is the vacuum step of a blank, which is the same stack with a layer of HfO₂, less this stack's.", "check_against_measurements": "This method missed its check: for six elements, differences between mean shifts were 0.32 V off, where 0.25 was allowed and predicting no change gives 0.44. That supports a large change's direction, and not its size. The other quantities are unchecked. No measured shift was compared for Ac. No measured shift was compared for Ce.", "limits": "There is no silicon channel, gate metal or fixed charge, and the layer was put at the interface by hand. The potentials have no explicit long-range electrostatics. PET-MAD's energies favour large dipoles more than r²SCAN's do, so it probably exaggerates differences between layers. The slab's free faces can set its gap. The melt's height is fixed by an assumed volume for each oxide, which the added thickness mostly repeats.", "note": "This is one small glass. Its step scatters from glass to glass by 0.6 to 1.2 V, depending on the layer, so only the mean of many is a prediction. A state's shares are as the DFT code divides it among the atoms, and another division would give other shares.", "zero_of_the_shifts": "The blank only adds HfO₂ to HfO₂, which should shift nothing, yet its vacuum step lies 0.26 ± 0.05 V from that of the stack with no layer, for an unknown cause. So the zero of these shifts is unsure by about that much, and those from the blank were mostly more negative than the measured ones.", "threshold_shift_of_all_cells_V": {"mean": -0.518, "standard_error": 0.067, "cells": 126, "mean_from_the_stack_with_no_layer": -0.249}, "r2SCAN": {"vacuum_step_hafnia_less_silica_eV": -0.483, "slab_gap_eV": 1.569, "highest_filled_state_shares": {"O": 0.95, "Si": 0.0, "Hf": 0.04, "Ac": 0.0, "Ce": 0.01}, "lowest_empty_state_shares": {"O": 0.04, "Si": 0.0, "Hf": 0.0, "Ac": 0.0, "Ce": 0.96}, "threshold_shift_V": -0.433, "largest_force_left_eV_per_angstrom": 0.088, "dopants": {"Ac": {"effective_coordination_number": 6.38, "oxygen_bond_angstrom": 2.561, "share_of_its_oxygens_on_Si": 0.45, "share_of_its_oxygens_on_Hf": 0.64}, "Ce": {"effective_coordination_number": 3.78, "oxygen_bond_angstrom": 2.134, "share_of_its_oxygens_on_Si": 0.44, "share_of_its_oxygens_on_Hf": 0.56}}, "Si_O_Si_bridges": 41, "oxygens_on_one_Si": 14, "O_O_bonds": 0}, "structure_from_the_learned_potentials": {"cell_angstrom": [10.5, 10.5, 30.0], "elements": "O O O O O O O O O O Si O O Si O Si O Si Si Si O O Si O Si Si O O O O O O O O O Si Si Si Si O O O O Si Si Si Si O O O O O O Si O Si Si Si O Si Si O O O Si O O O O O O O O O Hf O O Hf O O O O Hf Hf O Hf Hf O O O O O O O Hf Hf Hf O O O Hf O O O O Hf O O O O O Hf Hf O O O O Hf O O O Hf Hf O O Hf Hf O O O Hf O Hf O O Hf Hf O Hf O Hf O O O Ac Ac Ce Ac O O Ac O Ce O O Ac O O O O Ac O O O O", "tags": "111111010110011001101100110001111110100000001100101011010100010101000000212212122222111121121111122112211112221212222211212122112222211111212211111111111111111111111", "positions_angstrom": [[2.826, 1.281, 15.98], [6.844, 3.072, 12.9], [9.234, 9.821, 10.816], [9.839, 5.302, 11.246], [0.745, 2.649, 11.548], [0.92, 9.751, 15.597], [4.453, 9.65, 6.875], [6.808, 0.394, 16.834], [8.537, 1.467, 6.427], [8.348, 7.314, 10.558], [3.752, 5.706, 12.307], [7.376, 3.233, 5.114], [0.946, 4.693, 7.116], [2.724, 2.92, 15.74], [5.858, 0.283, 10.76], [6.876, 3.673, 9.037], [5.668, 2.308, 6.639], [5.721, 9.364, 11.546], [1.619, 1.943, 10.456], [7.638, 4.477, 6.155], [7.48, 4.747, 10.087], [6.918, 2.16, 9.616], [7.037, 1.801, 5.899], [3.736, 7.984, 8.934], [3.577, 0.559, 12.599], [10.28, 10.236, 9.65], [4.227, 7.091, 6.528], [0.634, 2.072, 6.707], [2.06, 8.692, 7.009], [1.159, 0.4, 10.155], [4.053, 3.662, 15.254], [4.087, 6.15, 10.746], [3.395, 9.223, 15.857], [10.245, 6.282, 14.464], [8.761, 3.623, 16.067], [10.15, 5.696, 7.139], [8.532, 8.566, 11.588], [1.544, 3.213, 7.445], [5.978, 0.838, 9.286], [6.539, 0.26, 5.522], [0.088, 8.867, 8.841], [5.784, 6.479, 8.504], [7.687, 3.846, 7.653], [4.573, 2.698, 7.765], [6.132, 6.049, 14.246], [4.836, 7.101, 9.69], [0.469, 8.68, 7.259], [9.09, 5.178, 6.014], [5.705, 8.146, 10.526], [5.279, 3.87, 8.679], [7.136, 9.127, 12.281], [10.352, 9.984, 6.483], [3.32, 4.144, 12.1], [8.974, 7.23, 14.165], [9.738, 0.863, 8.614], [2.379, 10.336, 15.26], [5.798, 6.813, 6.897], [8.84, 5.788, 10.134], [4.536, 1.378, 8.721], [9.944, 0.983, 7.013], [3.575, 8.362, 7.345], [9.378, 8.19, 12.919], [6.461, 5.6, 6.068], [2.42, 0.182, 13.655], [6.073, 9.755, 6.738], [4.317, 9.603, 12.302], [9.519, 5.755, 8.633], [6.605, 8.215, 6.586], [3.15, 3.108, 7.104], [6.627, 10.364, 8.154], [1.504, 2.949, 9.033], [10.481, 7.232, 6.742], [4.702, 1.465, 23.069], [5.444, 7.267, 14.982], [1.2, 8.186, 24.458], [1.198, 9.44, 22.875], [8.253, 0.246, 19.18], [6.449, 5.601, 23.358], [1.369, 5.807, 19.401], [1.202, 6.714, 23.071], [6.448, 4.227, 24.828], [8.196, 9.442, 22.876], [9.95, 5.603, 23.358], [4.702, 2.934, 24.46], [3.104, 5.475, 21.238], [1.143, 4.214, 20.721], [6.508, 1.404, 18.652], [7.939, 2.717, 19.444], [8.199, 6.717, 23.068], [9.934, 5.533, 21.191], [4.891, 10.417, 18.855], [1.203, 4.189, 22.878], [4.998, 7.738, 19.609], [1.254, 3.256, 15.094], [1.197, 9.54, 20.774], [9.795, 1.66, 19.583], [4.622, 9.403, 20.621], [2.952, 1.787, 24.886], [2.949, 4.228, 24.837], [9.939, 2.995, 21.097], [8.292, 4.298, 20.685], [9.945, 1.788, 24.886], [2.952, 7.038, 24.886], [6.432, 4.956, 21.192], [6.474, 10.082, 21.132], [10.054, 6.806, 19.268], [0.915, 0.282, 19.223], [6.449, 9.478, 24.834], [8.2, 1.47, 23.06], [4.7, 6.717, 23.067], [2.747, 2.987, 20.732], [9.947, 0.352, 23.359], [4.641, 3.899, 20.837], [6.448, 7.036, 24.885], [9.95, 7.038, 24.884], [4.706, 9.441, 22.873], [4.697, 4.189, 22.877], [2.949, 0.352, 23.358], [8.602, 5.38, 18.991], [10.169, 8.197, 20.761], [1.199, 1.465, 23.075], [3.31, 6.526, 19.44], [4.701, 8.186, 24.458], [4.398, 4.768, 19.047], [2.95, 9.479, 24.827], [8.2, 2.936, 24.454], [0.156, 3.424, 16.923], [5.244, 2.207, 20.043], [8.2, 4.194, 22.872], [6.454, 1.785, 24.883], [8.199, 8.187, 24.459], [9.948, 4.23, 24.83], [6.452, 0.349, 23.358], [0.405, 7.962, 17.84], [0.635, 3.168, 18.959], [4.829, 4.783, 17.044], [8.336, 9.335, 20.636], [8.345, 8.14, 18.993], [1.2, 2.938, 24.463], [2.617, 8.318, 20.141], [2.951, 5.6, 23.363], [9.945, 9.479, 24.831], [6.298, 4.797, 15.322], [6.266, 6.106, 17.474], [2.947, 1.58, 18.849], [0.774, 4.542, 12.849], [5.283, 3.076, 11.803], [1.627, 7.195, 15.904], [2.505, 3.501, 17.242], [3.517, 6.485, 17.326], [6.576, 2.312, 15.183], [2.992, 0.124, 21.19], [8.224, 5.594, 16.721], [2.614, 6.39, 13.181], [7.681, 6.299, 13.765], [9.427, 9.733, 17.066], [5.738, 2.918, 17.417], [9.887, 1.628, 17.436], [8.561, 7.911, 15.596], [9.842, 0.206, 21.219], [5.449, 8.502, 17.028], [5.281, 5.559, 12.929], [4.709, 1.498, 13.296], [10.429, 5.411, 17.116], [3.105, 1.472, 11.266]]}, "structure_after_r2SCAN": {"cell_angstrom": [10.5, 10.5, 30.0], "elements": "O O O O O O O O O O Si O O Si O Si O Si Si Si O O Si O Si Si O O O O O O O O O Si Si Si Si O O O O Si Si Si Si O O O O O O Si O Si Si Si O Si Si O O O Si O O O O O O O O O Hf O O Hf O O O O Hf Hf O Hf Hf O O O O O O O Hf Hf Hf O O O Hf O O O O Hf O O O O O Hf Hf O O O O Hf O O O Hf Hf O O Hf Hf O O O Hf O Hf O O Hf Hf O Hf O Hf O O O Ac Ac Ce Ac O O Ac O Ce O O Ac O O O O Ac O O O O", "tags": "111111010110011001101100110001111110100000001100101011010100010101000000212212122222111121121111122112211112221212222211212122112222211111212211111111111111111111111", "positions_angstrom": [[2.951, 1.246, 15.933], [7.004, 3.006, 12.744], [9.252, 9.844, 10.814], [9.851, 5.282, 11.215], [0.758, 2.546, 11.546], [1.116, 9.659, 15.484], [4.453, 9.65, 6.875], [7.151, 0.328, 16.716], [8.537, 1.467, 6.427], [8.382, 7.325, 10.546], [3.818, 5.654, 12.276], [7.376, 3.233, 5.114], [0.946, 4.693, 7.116], [3.034, 2.865, 15.586], [5.887, 0.252, 10.739], [6.876, 3.673, 9.037], [5.668, 2.308, 6.639], [5.757, 9.33, 11.515], [1.652, 1.907, 10.435], [7.638, 4.477, 6.155], [7.473, 4.763, 10.07], [6.917, 2.158, 9.604], [7.037, 1.801, 5.899], [3.736, 7.984, 8.934], [3.645, 0.507, 12.502], [10.297, 10.24, 9.646], [4.227, 7.091, 6.528], [0.634, 2.072, 6.707], [2.06, 8.692, 7.009], [1.208, 0.37, 10.093], [4.391, 3.435, 14.96], [4.103, 6.173, 10.741], [3.636, 9.228, 15.699], [10.29, 6.25, 14.405], [9.036, 3.564, 15.922], [10.15, 5.696, 7.139], [8.57, 8.572, 11.58], [1.544, 3.213, 7.445], [5.978, 0.838, 9.286], [6.539, 0.26, 5.522], [0.088, 8.867, 8.841], [5.784, 6.479, 8.504], [7.687, 3.846, 7.653], [4.573, 2.698, 7.765], [6.277, 5.951, 14.114], [4.849, 7.11, 9.683], [0.469, 8.68, 7.259], [9.09, 5.178, 6.014], [5.776, 8.132, 10.474], [5.279, 3.87, 8.679], [7.166, 9.124, 12.271], [10.352, 9.984, 6.483], [3.355, 4.107, 12.003], [9.023, 7.186, 14.077], [9.738, 0.863, 8.614], [2.554, 10.303, 15.18], [5.798, 6.813, 6.897], [8.84, 5.788, 10.133], [4.536, 1.378, 8.721], [9.944, 0.983, 7.013], [3.575, 8.362, 7.345], [9.447, 8.23, 12.897], [6.461, 5.6, 6.068], [2.504, 0.23, 13.59], [6.073, 9.755, 6.738], [4.319, 9.52, 12.217], [9.519, 5.755, 8.633], [6.605, 8.215, 6.586], [3.15, 3.108, 7.104], [6.627, 10.364, 8.154], [1.504, 2.949, 9.033], [10.481, 7.232, 6.742], [5.049, 1.396, 22.922], [5.525, 7.139, 14.827], [1.547, 8.118, 24.312], [1.544, 9.372, 22.728], [8.598, 0.19, 19.062], [6.796, 5.533, 23.211], [1.688, 5.766, 19.27], [1.549, 6.646, 22.924], [6.795, 4.158, 24.681], [8.543, 9.374, 22.729], [10.296, 5.535, 23.211], [5.048, 2.866, 24.313], [3.454, 5.437, 21.094], [1.492, 4.165, 20.559], [6.844, 1.337, 18.548], [8.281, 2.662, 19.307], [8.546, 6.649, 22.921], [10.262, 5.472, 21.057], [5.23, 10.36, 18.717], [1.55, 4.12, 22.732], [5.322, 7.686, 19.436], [1.549, 3.269, 15.021], [1.544, 9.495, 20.62], [10.154, 1.596, 19.432], [4.951, 9.344, 20.466], [3.298, 1.718, 24.739], [3.296, 4.159, 24.69], [10.307, 2.948, 20.925], [8.628, 4.231, 20.549], [10.292, 1.72, 24.739], [3.298, 6.97, 24.739], [6.78, 4.912, 21.066], [6.808, 10.039, 20.99], [10.366, 6.761, 19.144], [1.258, 0.233, 19.07], [6.796, 9.41, 24.687], [8.547, 1.401, 22.913], [5.047, 6.648, 22.92], [3.094, 2.959, 20.6], [10.294, 0.284, 23.212], [4.989, 3.866, 20.689], [6.795, 6.967, 24.738], [10.296, 6.969, 24.737], [5.053, 9.373, 22.726], [5.044, 4.121, 22.73], [3.296, 0.284, 23.211], [8.893, 5.33, 18.876], [10.517, 8.155, 20.621], [1.546, 1.396, 22.928], [3.638, 6.474, 19.285], [5.048, 8.118, 24.311], [4.74, 4.719, 18.902], [3.297, 9.411, 24.68], [8.546, 2.868, 24.308], [0.408, 3.363, 16.782], [5.597, 2.173, 19.918], [8.547, 4.126, 22.726], [6.801, 1.717, 24.736], [8.546, 8.118, 24.312], [10.295, 4.161, 24.683], [6.799, 0.281, 23.211], [0.64, 7.901, 17.696], [1.027, 3.105, 18.768], [5.048, 4.668, 16.884], [8.675, 9.281, 20.502], [8.634, 8.067, 18.897], [1.546, 2.869, 24.316], [2.962, 8.262, 20.014], [3.297, 5.531, 23.216], [10.292, 9.411, 24.684], [6.542, 4.72, 15.178], [6.547, 6.006, 17.33], [3.305, 1.556, 18.708], [0.805, 4.498, 12.805], [5.324, 3.06, 11.879], [1.888, 7.157, 15.745], [3.051, 3.56, 17.06], [3.811, 6.437, 17.192], [6.916, 2.21, 15.093], [3.335, 0.071, 21.043], [8.474, 5.538, 16.653], [2.723, 6.313, 13.216], [7.76, 6.3, 13.513], [9.625, 9.678, 16.945], [6.028, 2.833, 17.281], [10.156, 1.573, 17.295], [8.534, 7.808, 15.516], [10.194, 0.161, 21.083], [5.736, 8.414, 16.883], [5.366, 5.415, 12.835], [4.865, 1.364, 13.16], [10.682, 5.336, 17.007], [3.158, 1.442, 11.202]]}, "run_times": ["melt and quench of 2 cells with the learned potential PET-MAD, 64 runs (165 atoms): 2,107 to 7,137 s each on 4 vCPUs (AMD EPYC, Intel Xeon).", "r²SCAN relaxation, 128 runs (165 atoms): 450 to 18,720 s each on 16 vCPUs (AMD EPYC, Intel Xeon).", "HSE06 single point, 4 runs (165 atoms): 809 to 3,202 s each on 16 vCPUs (AMD EPYC, Intel Xeon)."]}